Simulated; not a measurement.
{"formula": "Ca3Ru4Ga4", "space_group": "I-43m", "property": "optical response and colour of a metal", "method": {"name": "r²SCAN", "program": "dft", "known_error": "In our tests on 21 metals, its reflectance near 633 nm missed the measured one by 4 percentage points in the median, but by 19 to 28 in copper, TiN and AuAl₂, and in an earlier test by 38 in VN."}, "notes": ["The spectrum is that of independent particles, without local fields or spin–orbit coupling. The free electrons' damping isn't calculated, but taken as 0.1 eV. The transitions between bands are smeared by 0.1 eV, and their lifetimes, which would smooth peaks and dips, are left out.", "A reflectance is a flat surface's at normal incidence, and the colour is that of its mirror reflection in daylight. They and ε are means over polarisations. The film is free-standing and has that mean ε, and the sunlight is AM1.5G. The sphere is far smaller than the wavelength, and a value for a range is a mean over photon energy. The dip is the lowest clear local minimum from 390 to 750 nm, and its place is only rough.", "The lowest plasmon is taken as the first energy at which ε₁ rises through zero with an ε₂ under 2, or under 5 if that zero is sharp. The strongest peak of energy loss can lie far higher. Over 8 eV ε₁ often grazes zero, so the plasmon can be many eV wide, and another zero could have counted. Its energy hasn't been tested against measurement."], "values": {"unscreened_plasma_energy_of_free_electrons_eV": 1.78, "lowest_plasmon_eV": 12.27, "interband_onset_eV": null, "reflectance_percent": {"450 nm": 38, "550 nm": 51, "633 nm": 60, "650 nm": 62}, "permittivity_at_633_nm": {"ε1": -7.2, "ε2": 13}, "dip_in_reflectance": {"wavelength_nm": 460, "reflectance_percent": 36}, "interband_ε2": {"0.5 eV": 87, "0.75 eV": 60, "1 eV": 48, "1.25 eV": 41, "1.5 eV": 30, "2 eV": 12, "3 eV": 10, "5 eV": 7.6}, "plasmonic_quality_−ε1/ε2_at_633_nm": 0.57, "colour_CIELAB": {"L*": 78, "a*": 3, "b*": 15, "C*": 15}, "sunlight_absorbed_by_an_opaque_piece_percent": 40, "daylight_through_a_10_nm_film_percent": 39, "absorption_of_a_small_sphere_in_water_um2_per_um3": {"400 to 700 nm": 24, "700 to 1350 nm": 4.2}, "mean_interband_ε2_from_800_to_2500_nm": 51}, "structure": {"cell": {"a": 7.624}, "sites": [["Ca", "6b", 0, 0.5, 0.5], ["Ru", "8c", 0.1218, 0.1218, 0.1218], ["Ga", "8c", 0.3044, 0.3044, 0.3044]], "relaxed_in": "r²SCAN", "starting_structure": "a calculated one from the Open Quantum Materials Database"}, "ground_state": {"method": "r²SCAN", "program": "dft", "energy_above_hull_meV_per_atom": 14, "magnetic_order": "none"}, "notes_on_the_results": {"notes": ["The mean ε₁ first rises through zero at 0.10 eV, but with an ε₂ of 199 that is too damped to count as a plasmon. The lowest zero that is sharp, or has little loss, is the plasmon at 12.27 eV.", "Up to 8 eV, the mean ε₂ of the transitions between bands has local peaks of 11 at 3.5 eV and 9.4 at 4.2 eV. It is already over 1 at 0.3 eV, the lowest energy that is looked at, so no onset is given. A clear window, in which it stays under 1 just above the plasmon, is looked for only where the plasmon lies under 5 eV.", "Between 0.5 and 5 eV, a small sphere of it in water absorbs with its most prominent peak at 3.79 eV, where its cross-section for each volume is 53 μm² per μm³ and ε is −1.2 + 6.8i. By 5 eV that cross-section has risen further, to 68. The sphere's plasmon needs ε₁ near −3.5 and a small ε₂."]}, "run_times": {"this_property": ["r²SCAN single point with independent-particle optics (11 atoms, 7×7×7 k-mesh, 173 bands, k·p interpolation between the k-points): 78 s on 4 vCPUs (AMD EPYC)."]}}